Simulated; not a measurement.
{"formula": "GaN", "space_group": "P6_3mc", "property": "effective masses", "method": {"name": "r²SCAN without spin–orbit coupling or phonons, as the bare bands' conductivity masses, averaged over each edge's carriers at 300 K", "program": "The DFT code and BoltzTraP2 26.3.1", "known_error": "In our tests against HSE06 with spin–orbit coupling, r²SCAN's mean masses were 8% off for the electrons of 12 semiconductors and 13% off for the holes of nine, which were mostly too light."}, "notes": ["A carrier's mass is the harmonic mean over directions.", "The distance to the next band is the least at one k-point, among the states within 0.1 eV of the edge.", "The remaining notes are on the crystal's structure and ground state.", "The gap in r²SCAN is typically 20 to 30% too narrow, by our tests."], "values": {"electron_mass_mₑ": 0.19, "electron_masses_by_direction_mₑ": {"in the ab plane": 0.2, "along c": 0.18}, "electron_density_of_states_mass_mₑ": 0.19, "effective_density_of_conduction_states_at_300_K_per_cm3": 2e+18, "conduction_bottom_at": "Γ", "distance_to_the_next_conduction_band_eV": 2.39, "hole_mass_mₑ": 1.5, "hole_masses_by_direction_mₑ": {"in the ab plane": 1.4, "along c": 1.7}, "hole_density_of_states_mass_mₑ": 2.4, "effective_density_of_valence_states_at_300_K_per_cm3": 9.6e+19, "valence_top_at": "Γ", "distance_to_the_next_valence_band_eV": 0.0}, "measured": ["The measured electron mass is 0.2 mₑ (quoted by Barbosa et al., Scientific Reports, 2019).", "Measured: electron mass 0.23 m_e (wurtzite, infrared spectroscopy).", "Measured: electron mass 0.2 m_e (wurtzite, in the basal plane, reflectance spectrum).", "Measured: electron mass 0.2 m_e (along c).", "Measured: electron mass 0.2 m_e (wurtzite).", "Measured: electron mass 0.2 m_e (wurtzite, 300 K).", "Measured: hole mass 0.8 m_e (wurtzite).", "Measured: hole mass 0.6769 m_e (wurtzite, in the basal plane, C valence band).", "Measured: hole mass 0.3 m_e (wurtzite, along c, crystal-field split-off hole).", "Measured: hole mass 0.8 m_e (hexagonal, 300 K).", "Measured: hole mass 0.68 m_e (wurtzite, in the basal plane, crystal-field split-off hole).", "Measured: hole mass 0.6 m_e (hexagonal, 298 K).", "Measured: hole mass 0.42 m_e (wurtzite, in the basal plane, heavy hole)."], "structure": {"cell": {"a": 3.183, "c": 5.183}, "sites": [["Ga", "2b", "1/3", "2/3", 0], ["N", "2b", "1/3", "2/3", 0.3769]], "relaxed_in": "r²SCAN", "starting_structure": "a calculated one from the Materials Project"}, "ground_state": {"method": "r²SCAN", "program": "dft", "energy_above_hull_meV_per_atom": 0, "magnetic_order": "none"}, "notes_on_the_results": {"notes": ["Two bands meet at the valence top."]}, "run_times": {"this_property": ["r²SCAN single point with band energies, 6 runs (4 atoms, 245 k-points): from 2 s (bands at 25 k-points) to 13 s (bands at 320 k-points) on 4 vCPUs (AMD EPYC), summing to 38 s.", "BoltzTraP2, band interpolation and Boltzmann transport (4 atoms, 4 bands, 240 irreducible k-points): 50 s on 4 vCPUs (AMD EPYC).", "Together these used 5.9 vCPU-minutes."]}}